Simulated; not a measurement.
{"material": "amorphous Nb₇₆Ti₂₄ oxide", "nominal_atomic_percent": {"Nb": 22.49, "O": 70.41, "Ti": 7.1}, "how_its_cells_were_made": "The learned potential PET-MAD-S 1.6 cooled 6 melts of about 98 atoms (starting temperature 3100 to 3600 K) at 68 to 79 K/ps, with its pressure corrected to DFT's, to 45% of their starting temperature, and then to 300 K in a few ps. VASP, in r²SCAN+rVV10 without spin, then relaxed each glass's atoms and volume at 0 K. Springs kept the hot anions from pairing. So fast a quench leaves more disorder than a real glass has, and the composition may really crystallise or unmix.", "cells": 6, "density": {"method": "The volume that VASP's r²SCAN+rVV10 gave after the learned potential's quench.", "known_error": "It was 4% from the measured density (root mean square) in 45 oxide glasses and dense films.", "g_per_cm3": 4.25}, "thermal_conductivity": {"method": "Calculated by the harmonic theory of Allen and Feldman, in r²SCAN+rVV10 without spin, by our plane-wave PAW DFT code. That relaxed each cell's atoms again at its volume, to 0.003 eV/Å, and found its force constants by perturbation theory, at 500 eV and Γ. They were interpolated to 4×4×4 wavevectors, with the long-ranged forces of the Born charges. A mode's diffusivity sums its couplings to the others by the heat flux, and we gave that sum's delta function a Gaussian's standard deviation of 1.1 to 1.2 meV, which is four spacings of the lower half of the modes. The modes have Bose–Einstein statistics, and the structure is frozen at every temperature. Anharmonicity, the long free paths of sound waves, any electrons' heat and a film's interfaces are left out.", "known_error": "It usually reads low, and it failed its check on films. For about 55 bulk oxide glasses at room temperature, it gave a median 0.8 of the measured value, and 0.65 to 1.1 for eight in ten. About a quarter of those were measured as diffusivities, which we multiplied by our own heat capacities. For 19 oxide and nitride films the median was 0.8 too, but that range was 0.5 to 1.6, and it predicted the changes between one laboratory's films no better than assuming none. In–Zn and In–Ga–Zn oxides read 0.45 to 0.75, and no oxide of Hf or Zr could be checked. Other temperatures are nearly unchecked, and the cold values can be much lower still, as Si₃N₄'s was at 100 K.", "numerical_tests": "In tests on three to fourteen oxide cells each, other k-points, a higher cutoff or HSE06 moved the value at 300 K by under 2%. Twice the atoms moved Al₂O₃'s by 2%, and SiO₂'s by −1 ± 8%. VASP's force constants, with our own sum, agreed within 3% in two cells.", "cautions": ["Some of these results are doubtful; see the notes after them."], "at_300_k_w_per_m_k": 0.84, "its_standard_error_over_the_cells": 0.02, "by_cell_at_300_k_w_per_m_k": {"1": 0.755, "2": 0.844, "3": 0.819, "4": 0.821, "5": 0.915, "6": 0.887}, "thermal_diffusivity_at_300_k_mm2_per_s": 0.382, "by_temperature_w_per_m_k": {"100 K": 0.422, "150 K": 0.584, "200 K": 0.698, "250 K": 0.78, "300 K": 0.84, "400 K": 0.917, "500 K": 0.961, "600 K": 0.989}, "notes_on_the_results": {"cautions": ["In cell 1, some interpolated modes away from Γ are imaginary, and are left out."]}}, "minimum_thermal_conductivity": {"method": "Cahill and Pohl's formula, for comparison, with the speeds of sound from Voigt's averages of VASP's r²SCAN+rVV10 elastic constants. For those a learned potential proposed how the ions follow a strain.", "known_error": "For about 75 oxides and nitrides, the value at 300 K was a median 1.0 times the measured one, and 0.7 to 1.6 for eight in ten. Such cells' Young's moduli average about a fifth under the measured ones, so the speeds are probably a tenth low.", "longitudinal_and_transverse_speeds_km_per_s": [4.99, 2.69], "at_300_k_w_per_m_k": 0.9, "at_high_temperature_w_per_m_k": 1.0}, "thermodynamics": {"method": "Our harmonic sums over the same r²SCAN+rVV10 modes of our DFT code, at constant volume.", "known_error": "They weren't checked against measurements. They leave out anharmonicity, expansion, the glass transition and the configurational entropy.", "heat_capacity_j_per_g_k": {"100 K": 0.208, "150 K": 0.318, "200 K": 0.404, "250 K": 0.469, "300 K": 0.517, "400 K": 0.58, "500 K": 0.617, "600 K": 0.64}, "vibrational_entropy_at_300_k_j_per_k_and_mole_of_atoms": 19.0, "zero_point_energy_mev_per_atom": 72.3}, "vibrations": {"method": "Our sums over the same harmonic r²SCAN+rVV10 modes and Allen–Feldman diffusivities of our DFT code, with the cells pooled. A participation ratio is 1 where all atoms share a mode's energy equally.", "known_error": "They weren't checked against measurements. In four cells of various glasses, VASP's wavenumbers agreed within about 5 cm⁻¹ (root mean square). So small a cell describes the lowest band poorly, and overstates a localised mode's participation ratio.", "columns": ["per cent of the modes", "their mean diffusivity in mm²/s", "per cent of the conductivity at 300 K", "their mean participation ratio at Γ", "per cent of the infrared intensity at Γ, by the Born charges of every cell"], "by_wavenumber_per_cm": {"0 to 100": [8.1, 0.665, 18.9, 0.32, 1.1], "100 to 200": [16.9, 0.462, 26.5, 0.43, 6.6], "200 to 300": [18.1, 0.389, 22.2, 0.47, 13.0], "300 to 400": [14.9, 0.296, 12.5, 0.43, 16.0], "400 to 500": [12.5, 0.259, 7.9, 0.34, 16.5], "500 to 600": [9.6, 0.254, 5.0, 0.28, 19.7], "600 to 700": [8.4, 0.245, 3.5, 0.25, 17.6], "700 to 800": [3.4, 0.237, 1.1, 0.21, 5.2], "800 to 900": [4.8, 0.357, 1.8, 0.24, 2.9], "900 to 1000": [3.2, 0.219, 0.6, 0.14, 1.4], "1000 to 1100": [0.1, 0.006, 0.0, 0.02, 0.0]}}, "dielectric_response": {"method": "Perturbation theory in r²SCAN+rVV10 by our DFT code, on a shifted 2×2×2 mesh, with the ions' part from the harmonic modes at Γ. One soft mode can dominate that part in a cell, so these are medians over every cell.", "known_error": "These weren't themselves checked against measurements. In 356 oxide cells both constants were a median 2% above those of a method in VASP, whose static constant erred by about 25% against measured oxides. That one was 1.6 to 1.8 times too high for five of nine films with much La or Zr, and only 0.4 to 0.6 of the four highest measured constants, those of Nb₂O₅, SrTa₂O₆, LaLuO₃ and a bismuth borate.", "electronic_dielectric_constant": 4.78, "static_dielectric_constant": 27.8, "mean_born_charges_e": {"Nb": 6.33, "O": -2.57, "Ti": 5.4}}, "run_times": ["r²SCAN+rVV10 relaxation, perturbation theory with a field and Allen–Feldman sums in our DFT code, 6 runs (98 atoms): 448 to 551 s each on 16 vCPUs (AMD EPYC)."]}